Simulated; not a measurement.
{"formula": "V11W2", "space_group": "R-3m", "property": "plasma frequency and Fermi velocity", "method": {"name": "r²SCAN", "program": "The DFT code and BoltzTraP2 26.3.1", "known_error": "In our tests on 28 metals, its plasma frequencies missed the measured ones by 13% in the median and were mostly too high, most of all in the magnets Fe and FeSn, at 1.7 and 2.6 times the measured."}, "notes": ["BoltzTraP2 interpolated the bands from 968 irreducible k-points. The sums over the Fermi surface are at 300 K, without spin–orbit coupling. The plasma frequency is Drude's, unscreened. All electrons are taken to have one mean free path λ, which isn't calculated. Correlations that make electrons heavier are left out.", "These are the figures of the magnetic order that is given, and can change much with that order.", "The remaining notes are on the crystal's structure and ground state.", "r²SCAN can give a metal moments that are too large, or that the real one lacks, and can choose the wrong order."], "caution": "The crystal's structure or ground state is in some doubt; see the notes after the results.", "values": {"plasma_frequency_eV": 2.64, "rms_fermi_velocity_1e5_m_per_s": 2.54, "resistivity_times_mean_free_path_1e-16_ohm_m2": 20.7, "lowest_plasma_frequency_eV": 2.42, "highest_plasma_frequency_eV": 2.74, "resistivity_times_mean_free_path_along_best_axis_1e-16_ohm_m2": 20.0, "resistivity_times_mean_free_path_along_worst_axis_1e-16_ohm_m2": 22.2, "spin_polarisation_of_current_percent": 5}, "structure": {"cell": {"a": 4.885, "c": 26.453}, "sites": [["V", "3a", 0, 0, 0], ["V", "6c", 0, 0, 0.1678], ["V", "6c", 0, 0, 0.457], ["V", "18h", 0.1653, 0.8347, 0.7435], ["W", "6c", 0, 0, 0.3518]], "relaxed_in": "r²SCAN", "starting_structure": "a calculated one from the Open Quantum Materials Database"}, "ground_state": {"method": "r²SCAN", "program": "dft", "energy_above_hull_meV_per_atom": 56, "magnetic_order": "ferrimagnetic", "kind_of_order_is_decided_in_this_method": false}, "notes_on_the_results": {"notes": ["The plasma frequency is 2.74 eV in the ab plane and 2.42 along c, with a root mean square of 2.64.", "The resistivity times λ is 20.0 × 10⁻¹⁶ Ω m² in the ab plane and 22.2 along c, with a harmonic mean of 20.7.", "The mean plasma frequency is 1.91 eV for the majority spin and 1.82 eV for the minority spin, which add in squares. In these sums the two spins have 0.29 and 0.29 states per eV and atom, with root-mean-square velocities of 2.59 and 2.48 × 10⁵ m/s. With one relaxation time, the current's spin polarisation is 5%, in favour of the majority spin.", "The remaining notes are on the crystal's structure and ground state.", "The magnetic order is undecided, since the lowest states are too close to rank with confidence."]}, "run_times": {"this_property": ["r²SCAN single point with band energies, 8 runs (13 atoms, 512 k-points, spin-polarised): from 18 s (bands at 50 k-points) to 68 s (bands at 320 k-points) on 16 vCPUs, summing to 5.5 min.", "BoltzTraP2, band interpolation and Boltzmann transport, 4 runs (13 atoms): from 5 s (17 bands, 50 irreducible k-points) to 14 s (18 bands, 968 irreducible k-points) on 4 vCPUs (AMD EPYC), summing to 29 s.", "Together these used 89 vCPU-minutes."]}}